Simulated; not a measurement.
{"formula": "LaAl2", "space_group": "Fd-3m", "property": "the elastic constants, and the bulk, shear and Young's moduli", "method": {"name": "small strains, starting from the crystal as relaxed in r²SCAN", "program": "our DFT code", "run_in": "r²SCAN", "as_run": ["Our DFT code strained the relaxed crystal, in r²SCAN."], "in_general": "The cell is strained slightly along each independent direction, its atoms are relaxed, and the elastic constants are read from the stresses, in the ground state's own method and magnetic order. The moduli are Hill's means for a dense polycrystal at 0 K. They say how a perfect crystal gives at first, and nothing of when it yields or breaks. Our DFT code, VASP or ABINIT gives the forces and stresses, and our own scripts fit the constants to them. Outside our DFT code they also relax the atoms, and they correct VASP's stress for its cutoff."}, "notes": ["Our DFT code strained the relaxed crystal, in r²SCAN."], "values": {"bulk_modulus_in_GPa": 70, "shear_modulus_in_GPa": 48, "Young's_modulus_in_GPa": 118}, "structure": {"origin_choice": 2, "cell": {"a": 8.134}, "sites": [["La", "8a", 0.125, 0.125, 0.125], ["Al", "16d", 0.5, 0.5, 0.5]], "relaxed_in": "r²SCAN", "starting_structure": "a calculated one from the Materials Project"}, "notes_on_the_results": {"notes": ["Elastic constants in GPa (atoms relaxed under strains of about 2%): C₁₁ = 147, C₁₂ = 31.6, C₄₄ = 43.0.", "A polycrystal, by Hill's mean: bulk modulus 70.2 GPa, shear modulus 48.4 GPa, Young's modulus 118 GPa, Poisson's ratio 0.22."]}, "run_times": {"this_calculation": ["Our DFT code, r²SCAN relaxation in a fixed cell for the elastic constants, 2 runs (6 atoms, 12×12×12 k-mesh, 3 steps): 28 to 33 s each on 16 vCPUs (Intel Xeon)."]}}